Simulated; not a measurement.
{"formula": "NiIrAu", "space_group": "P4/nmm", "property": "altermagnetism and spin splitting", "method": {"name": "r²SCAN", "program": "dft", "known_error": "Its classing of a given order agreed with a second analysis for all 137 antiferromagnets in our tests, so it is as sure as the calculated order and structure."}, "notes": ["The values leave out spin–orbit coupling.", "The remaining notes are on the crystal's structure and ground state.", "r²SCAN can give a metal moments that are too large, or that the real one lacks, and can choose the wrong order."], "structure": {"origin_choice": 2, "cell": {"a": 2.735, "c": 11.349}, "sites": [["Ni", "2c", 0.25, 0.25, 0.2316], ["Ir", "2c", 0.25, 0.25, 0.9173], ["Au", "2c", 0.25, 0.25, 0.6015]], "relaxed_in": "r²SCAN", "starting_structure": "a calculated one from the Alexandria database"}, "values": {"is_altermagnet": false, "largest_spin_moment_within_a_sphere_μB": 0.71}, "ground_state": {"method": "r²SCAN", "program": "dft", "energy_above_hull_meV_per_atom": 68, "magnetic_order": "antiferromagnetic"}, "notes_on_the_results": {"notes": ["In the calculated order, spins are parallel out to 5.47 Å, and opposed in all of the Ni–Ni pairs at 5.60 Å and in none at 6.12 Å. The real crystal's pattern can be another.", "It isn't an altermagnet, since a translation takes one spin's atoms to the other's, which makes the two spins' bands the same at every k-point. None of the orders that were searched is one."]}}